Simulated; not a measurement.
{"formula": "Al2O3", "space_group": "Pbcn", "property": "point defect", "of": {"defect": "N on O's site", "site": ["O", "8d", 0.1541, 0.393, 0.3981]}, "method": {"name": "HSE06 supercell at one k-point, with the atoms held where r²SCAN left them after a search in PBEsol, and corrected for its size", "program": "VASP 6.6.1, with our DFT code for the band gap and the permittivities, and pydefect 0.10.1 for the correction", "known_error": "Only two deep acceptors' levels were checked, which were 0.06 and 0.13 eV deeper than measured."}, "notes": ["Only the nearest neighbours are listed, so longer bonds may be left out.", "The remaining notes are on the crystal's structure and ground state.", "The gap in r²SCAN is typically 20 to 30% too narrow, by our tests."], "caution": "Some of these results are doubtful; see the notes after them.", "values": {"host_band_gap_eV": 7.49, "stable_charges": [3, 1, 0, -1], "further_charges_may_be_stable": true, "transition_levels": [{"charges": "+3/+1", "above_valence_band_eV": 1.04, "below_conduction_band_eV": 6.45}, {"charges": "+1/0", "above_valence_band_eV": 1.76, "below_conduction_band_eV": 5.73}, {"charges": "0/-1", "above_valence_band_eV": 2.76, "below_conduction_band_eV": 4.73}]}, "structure": {"cell": {"a": 7.018, "b": 4.798, "c": 4.939}, "sites": [["Al", "8d", 0.1093, 0.2479, 0.031], ["O", "4c", 0, 0.9501, 0.25], ["O", "8d", 0.1541, 0.393, 0.3981]], "relaxed_in": "r²SCAN", "starting_structure": "a calculated one from the Materials Project"}, "ground_state": {"method": "r²SCAN", "program": "our DFT code", "energy_above_hull_meV_per_atom": 101, "magnetic_order": "none"}, "notes_on_the_results": {"notes": ["Charges from +3 to −1 were calculated, in a supercell of 80 atoms whose images lie 9.6 Å apart. There, at one mean-value k-point, away from Γ, VASP relaxed 17 defect structures with PBEsol, and then, with r²SCAN, the best at each charge that the defect held. A relaxation stops, often at its first step in the second functional, once it is predicted to gain under 4 meV more in the first or 8 meV in the second, and that gain is counted. One that runs out of steps may have up to 50 meV left. The size correction (after Kumagai and Oba) uses a static permittivity of 9.9 to 13.8 by axis. Of two sites it is on the one that is lowest at a charge of −1, by 0.39 eV in PBEsol. Its other charges were started only there, and on another site its levels may differ.", "VASP then ran HSE06 on five of the defect's structures and on the perfect cell, with the atoms held. Those are the states that were stable in r²SCAN or might become so, and the hybrid hasn't tested any other charge. The valence-band top is the perfect cell's highest level, moved by r²SCAN's step from its k-point to the true top, and the gap of 7.5 eV is HSE06's by our DFT code.", "As the Fermi level rises through the gap, the defect's charge goes from +3 to +1, then 0, then −1. (+3/+1) lies 1.04 eV above the valence-band top and 6.45 eV below the conduction-band bottom. It takes more than one electron at once, but there the charge +2 lies 0.05 eV higher, so near that a negative U isn't shown. (+1/0) lies 1.76 eV above the valence-band top and 5.73 eV below the conduction-band bottom. (0/−1) lies 2.76 eV above the valence-band top and 4.73 eV below the conduction-band bottom.", "Counting from the valence-band top, the study from r²SCAN's energies, in the same gap, has (+3/+2) at 0.84 eV; (+2/+1) at 1.10 eV; (+1/0) at 1.66 eV; (0/−1) at 2.96 eV.", "At a charge of −1, it has 4 Al at 1.84 to 1.92 Å, where O had 4 Al at 1.87 to 2.01 Å. At a charge of 0, with one unpaired electron and 73% of the atoms' spin on one N, it has 4 Al at 1.90 to 2.16 Å, where O had 4 Al at 1.87 to 2.01 Å. At a charge of +1, it has 1 O at 1.63 Å and 3 Al at 1.85 to 1.99 Å, where O had 4 Al at 1.87 to 2.01 Å (of which 1 Al is now 2.70 Å away), and lies 0.5 Å off the site. At a charge of +3, it has 2 O at 1.46 Å and 2 Al at 1.83 to 2.19 Å, where O had 4 Al at 1.87 to 2.01 Å (of which 2 Al are now 2.41 to 3.46 Å away), and lies 1.4 Å off the site.", "At a charge of +2, HSE06 leaves a force of 0.8 eV/Å, net of any in the perfect cell, on an atom of a localised state that misses being stable by 0.05 eV, so that state might gain up to some tenths of an eV by relaxing.", "In the study in r²SCAN, the last hole at a charge of +3 is bound hardly more deeply, if at all, than one that traps itself in the perfect crystal, which gains 1.03 eV with its self-interaction avoided. So it may belong or pass to the host, and that charge may not be stable. HSE06 often makes so wide a gap too narrow, by a few tenths of an eV or, in the widest, by over 2 eV, so levels may lie further from one edge or both than is given, and one just inside the true gap may be missed.", "The remaining notes are on the crystal's structure and ground state.", "The crystal lies 101 meV per atom above another structure of this formula, a measured one (COD 2300448) in space group R-3c."]}, "run_times": {"this_property": ["Our DFT code, r²SCAN single point (20 atoms, 72 k-points): 9 s on 4 vCPUs (Intel Xeon Platinum 8375C).", "Our DFT code, HSE06 single point (20 atoms, 32 k-points): 9 s on 16 vCPUs (AMD EPYC).", "Our DFT code, r²SCAN single point with band energies (20 atoms, 96 k-points, bands at 4 k-points): 6 s on 16 vCPUs (AMD EPYC).", "Our DFT code, r²SCAN DFPT Γ-point phonons, permittivity and Born charges with their ground state (20 atoms, 72 k-points, further k-points of its own for the field's response): 20 s on 16 vCPUs (AMD EPYC).", "pydefect, finite-size charge corrections, 22 runs: 2 to 3 s each on 4 vCPUs (AMD EPYC), summing to 59 s.", "Its runs, timed or not, include those on the perfect crystal, and the semilocal search for the defect's structures."]}}